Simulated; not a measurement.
{"formula": "Cu2HfTe3", "space_group": "C2/m", "property": "refractive index and optical absorption", "method": {"name": "r²SCAN by independent particles, moved to HSE06's gap, without excitons, local fields, phonons or spin–orbit coupling", "program": "dft", "known_error": "In our tests on 54 crystals with direct gaps over 1.2 eV, it missed the refractive index measured below the gap by 3% on average, while Abbe numbers were about a quarter too high, and absorption near the edge was often only half the measured."}, "notes": ["If p, d or f levels of Te form a band edge, spin–orbit coupling mixes them, which can brighten a weak or forbidden transition, though not one that parity forbids, and can shrink the spread between polarisations.", "The onsets share the error of HSE06's gap. In our tests on nine compounds of Cu with an early transition metal, HSE06 was usually too wide, by 0.3 eV on average, and in two such oxides of Ag it was within 0.25.", "Coordinates of k are in the reciprocal axes of the conventional cell.", "The remaining notes are on the crystal's structure and ground state.", "The ground state's two gaps alone don't show whether spin–orbit coupling has inverted the bands.", "r²SCAN puts Cu's and Ag's filled d levels too high, so such a compound's gap is typically 0.6 to 1.1 eV too narrow, and can close."], "caution": "Some of these results are doubtful; see the notes after them.", "values": {"refractive_index_at_long_wavelengths": 3.59, "electronic_permittivity": 12.9, "refractive_index_at_589_nm": 4.0, "refractive_index_at_589_nm_by_polarisation": {"along b": 3.67, "at 47° from a": 3.77, "at 38° from c": 4.49}, "birefringence_at_long_wavelengths": 0.406, "birefringence_at_589_nm": 0.826, "abbe_number": null, "onset_of_direct_absorption_at_1_per_μm_eV": 0.79, "onset_above_band_gap_eV": 0.24, "onset_of_direct_absorption_at_10_per_μm_eV": 1.61, "direct_absorption_at_589_nm_per_μm": 23, "efficiency_of_an_ideal_solar_cell_0.5_μm_thick_by_direct_absorption_percent": 14.0}, "structure": {"cell": {"a": 20.421, "b": 4.079, "c": 7.314, "beta": 98.89}, "sites": [["Cu", "4i", 0.0487, 0, 0.1492], ["Cu", "4i", 0.2859, 0, 0.5752], ["Hf", "4i", 0.3535, 0, 0.9469], ["Te", "4i", 0.0807, 0, 0.8226], ["Te", "4i", 0.2496, 0, 0.2176], ["Te", "4i", 0.4152, 0, 0.6389]], "relaxed_in": "r²SCAN", "starting_structure": "a measured one from the Crystallography Open Database"}, "ground_state": {"method": "r²SCAN", "program": "dft", "energy_above_hull_meV_per_atom": 0, "magnetic_order": "none"}, "notes_on_the_results": {"notes": ["Every transition is moved up by 0.37 eV, which makes the least direct gap 0.79 eV, as in HSE06. The band gap in HSE06 is 0.55 eV, and without phonons nothing is absorbed between the two.", "The transition across r²SCAN's least direct gap, at a point near k = (0.14, 0, 0.14), is weak: its Kane energy 2|p|²/m is 0.35 eV, as a mean over polarisations. The first transition at that point whose mean Kane energy is 1 eV or more lies 0.87 eV higher.", "Some polarisation reaches 1 per μm at 0.79 eV, and at 1.09 eV all of them do, a spread of 0.30 eV. The first polarisation lies along b and the last at 9° from c, 90° apart.", "Up to 8 eV, the mean ε₂, smoothed, has peaks of 12 at 2.9 eV and 9.8 at 5.3 eV.", "Light of 589 nm lies above the direct gap, so the index there is the real part of a complex one, which we haven't tested and which can change fast with the wavelength. The mean index doesn't rise from 656 nm to 486, where it is 3.85 and 3.82, so it has no Abbe number.", "Sunlight (AM1.5G) offers 65.0 mA/cm² above the band gap of 0.55 eV, of which a film 500 nm thick on a mirror, with no reflection at its front, absorbs 54.7 by direct transitions. With only the radiative loss of a perfect absorber with that gap, a film's efficiency would be 14.0%.", "Spin–orbit coupling, which is left out, narrows the least direct gap by 0.13 eV, and may move the onsets by as much."]}, "run_times": {"this_property": ["HSE06 single point with band energies, 3 runs (12 atoms, 64 k-points): from 43 s (bands at 11 k-points) to 57 s (bands at 3 k-points) on 16 vCPUs (AMD EPYC), summing to 2.5 min.", "HSE06 single point (12 atoms, 64 k-points): 5.5 min on 16 vCPUs (AMD EPYC).", "r²SCAN single point with independent-particle optics, 2 runs (12 atoms, 135 k-points): 51 s (1 k-point for the optics, 26 empty bands) and 39 min (66 empty bands) on 4 vCPUs (AMD EPYC).", "Together these used 4.8 vCPU-hours."]}}